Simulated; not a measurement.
{"formula": "Be2SiO4", "space_group": "R-3", "property": "phonon spectrum", "method": {"name": "harmonic phonons by finite displacements in r²SCAN", "program": "The DFT code for the forces and phonopy 4.13 for the interpolation, with our own scripts for the force constants and sums", "known_error": "In our tests of r²SCAN on insulators without moments, the highest optical frequency at Γ, without any longitudinal shift, was typically 1.3% from the measured one (91 crystals) and the entropy at 298 K 1.2% (62), with nine in ten within about 6 and 4%, but one soft polar mode was 30% too low."}, "notes": ["The force constants are from frozen waves at 4 distinct wavevectors, on a superlattice that is at least 15 Å across.", "The LO–TO splitting is from Born charges and ε∞ found by perturbation theory with r²SCAN.", "The optical frequencies at Γ are without the shift of the longitudinal modes.", "The sums over the modes are given whether or not the crystal survives to each temperature, and leave out anharmonicity and thermal expansion.", "An instability between the calculated wavevectors could be missed, as could a weak one to a uniform strain.", "The Debye temperature is that of a Debye spectrum with the same mean frequency, and can lie far from the usual one, which rests on the sound waves.", "The dispersion's lines are in the reciprocal axes of the conventional cell, and run from Γ up to the wave that doubles the primitive cell. A point with * is interpolated, which is least sure for the lowest branches, and can make a real mode imaginary. At ζ = 0 the longitudinal modes have their shift for that direction. Only the lowest and the highest modes are listed, and … stands for the rest.", "Wavevectors q are in the reciprocal axes of the conventional cell. After ≡ comes the shortest equivalent one.", "The remaining notes are on the crystal's structure and ground state.", "The gap in r²SCAN is typically 20 to 30% too narrow, by our tests."], "values": {"has_imaginary_modes": false, "highest_frequency_cm-1": 1122, "optical_frequencies_at_gamma_cm-1": [162, 162, 224, 229, 231, 231, 238, 238, 242, 253, 256, 256, 259, 270, 277, 281, 281, 295, 295, 297, 297, 318, 318, 348, 348, 349, 359, 359, 372, 372, 386, 386, 414, 421, 421, 429, 430, 441, 441, 446, 446, 446, 465, 465, 475, 481, 487, 521, 521, 526, 526, 547, 558, 558, 577, 580, 580, 592, 592, 599, 620, 620, 645, 673, 678, 678, 681, 681, 683, 693, 693, 697, 698, 698, 698, 708, 714, 714, 719, 719, 723, 728, 736, 736, 742, 742, 753, 776, 783, 783, 785, 785, 796, 799, 801, 801, 813, 813, 816, 879, 900, 900, 904, 920, 920, 927, 928, 938, 938, 942, 942, 952, 977, 977, 1001, 1001, 1008, 1014, 1025, 1025, 1028, 1028, 1031], "highest_longitudinal_frequency_at_gamma_cm-1": 1122, "frequencies_at_zone_boundary_cm-1": {"q = (0, 1/2, 1) ≡ (1/2, 1/2, 0)": [102, 135, 154, 163, 221, 223, 223, 226, 228, 237, 242, 245, 249, 258, 261, 266, 271, 277, 288, 290, 296, 303, 320, 322, 324, 326, 334, 337, 343, 352, 357, 369, 374, 377, 391, 398, 404, 405, 414, 421, 427, 432, 440, 447, 450, 455, 463, 467, 492, 493, 497, 504, 506, 528, 532, 546, 558, 562, 573, 580, 599, 600, 603, 609, 626, 633, 674, 675, 678, 686, 687, 690, 696, 698, 699, 703, 706, 709, 711, 715, 718, 727, 736, 738, 745, 749, 754, 763, 767, 769, 772, 778, 783, 785, 787, 789, 794, 804, 806, 807, 816, 832, 897, 910, 915, 916, 918, 920, 924, 934, 940, 941, 945, 950, 959, 959, 979, 982, 989, 995, 1019, 1021, 1035, 1047, 1094, 1099], "q = (1/2, 0, 1/2)": [142, 143, 153, 154, 194, 198, 214, 223, 228, 229, 250, 250, 262, 262, 268, 272, 278, 278, 287, 294, 299, 300, 321, 322, 330, 334, 339, 345, 345, 354, 371, 381, 387, 391, 391, 396, 409, 418, 420, 422, 429, 431, 442, 453, 457, 463, 467, 470, 471, 475, 485, 490, 499, 510, 513, 514, 539, 548, 562, 566, 596, 598, 610, 615, 643, 652, 678, 679, 682, 684, 684, 686, 689, 693, 697, 699, 700, 701, 708, 710, 726, 731, 736, 742, 742, 754, 757, 759, 763, 763, 768, 773, 785, 789, 796, 800, 808, 814, 819, 823, 828, 838, 909, 913, 917, 917, 923, 924, 926, 931, 934, 938, 939, 949, 950, 960, 972, 976, 988, 991, 1017, 1018, 1048, 1049, 1088, 1092], "q = (0, 0, 3/2) ≡ (0, 1, 1/2)": [191, 191, 193, 193, 201, 205, 230, 232, 232, 234, 235, 235, 263, 279, 293, 293, 297, 297, 306, 311, 316, 316, 318, 318, 319, 328, 350, 350, 350, 350, 374, 374, 374, 374, 389, 399, 399, 400, 405, 405, 412, 415, 424, 424, 448, 448, 471, 471, 477, 480, 484, 484, 498, 498, 504, 504, 504, 508, 543, 552, 604, 608, 633, 633, 634, 634, 679, 679, 682, 683, 683, 691, 695, 695, 704, 704, 707, 707, 732, 732, 732, 732, 734, 736, 746, 746, 762, 762, 768, 782, 782, 788, 788, 793, 802, 806, 808, 819, 819, 820, 820, 820, 908, 908, 916, 917, 917, 918, 925, 929, 929, 930, 930, 942, 947, 948, 969, 969, 974, 974, 1048, 1049, 1067, 1067, 1070, 1070]}, "dispersion_cm-1": {"(ζ, 0, 0)": {"ζ = 0": [0, 0, 0, 162, 162, 224, 229, 231, 231, 238, 238, 242, 253, 256, 256, 259, 270, 277, 281, 281, 295, 295, "…", 1025, 1025, 1028, 1028, 1031, 1122], "ζ = 3/4*": [124, 132, 166, 181, 191, 201, 224, 226, 229, 235, 239, 250, 251, 256, 266, "…", 1020, 1041, 1053, 1084, 1102], "ζ = 3/2": [102, 135, 154, 163, 221, 223, 223, 226, 228, 237, 242, 245, 249, 258, 261, "…", 1021, 1035, 1047, 1094, 1099]}, "(ζ, ζ, 0)": {"ζ = 0": [0, 0, 0, 162, 162, 224, 229, 231, 231, 238, 238, 242, 253, 256, 256, 259, 270, 277, 281, 281, 295, 295, "…", 1025, 1025, 1028, 1028, 1031, 1122], "ζ = 1/3*": [87, 98, 164, 179, 186, 217, 223, 226, 228, 231, 237, 244, 247, 251, 260, "…", 1023, 1033, 1045, 1079, 1110], "ζ = 1/2": [102, 135, 154, 163, 221, 223, 223, 226, 228, 237, 242, 245, 249, 258, 261, "…", 1021, 1035, 1047, 1094, 1099]}, "(0, 0, ζ)": {"ζ = 0": [0, 0, 0, 162, 162, 224, 229, 231, 231, 238, 238, 242, 253, 256, 256, 259, 270, 277, 281, 281, 295, 295, 297, "…", 1014, 1025, 1025, 1028, 1028, 1031, 1116], "ζ = 3/4*": [170, 170, 179, 180, 180, 185, 198, 198, 215, 215, 234, 251, 252, 270, 270, 270, 274, 275, 275, 304, 304, 305, "…", 983, 983, 993, 993, 1049, 1077, 1084, 1084], "ζ = 3/2": [191, 191, 193, 193, 201, 205, 230, 232, 232, 234, 235, 235, 263, 279, 293, 293, 297, 297, 306, 311, 316, 316, "…", 974, 974, 1048, 1049, 1067, 1067, 1070, 1070]}}, "density_of_states": {"bin_width_cm-1": 100, "percent_of_modes": [0, 4, 12, 12, 12, 7, 11, 17, 5, 14, 5, 0]}, "mean_frequency_cm-1": 598, "mean_frequency_by_element_cm-1": {"Be": 667, "Si": 600, "O": 564}, "debye_temperature_of_the_mean_frequency_K": 1148, "widest_gap_cm-1": 32, "branch_groups": [{"branches": 66, "range_cm-1": [0, 657], "kinetic_energy_percent": {"O": 67, "Be": 17, "Si": 16}}, {"branches": 36, "range_cm-1": [672, 847], "kinetic_energy_percent": {"Be": 60, "O": 37}}, {"branches": 24, "range_cm-1": [879, 1122], "kinetic_energy_percent": {"O": 59, "Si": 28, "Be": 13}}], "zero_point_energy_meV_per_atom": 111.3, "vibrational_free_energy_meV_per_atom": {"50 K": 111, "100 K": 111, "200 K": 108, "298 K": 101, "600 K": 53, "1000 K": -59}, "vibrational_entropy_J_per_K_mol_atoms": {"50 K": 0.1, "100 K": 1.0, "200 K": 4.6, "298 K": 9.0, "600 K": 21.2, "1000 K": 32.5}, "isochoric_heat_capacity_J_per_K_mol_atoms": {"50 K": 0.4, "100 K": 2.6, "200 K": 8.5, "298 K": 13.5, "600 K": 20.7, "1000 K": 23.2}, "isochoric_specific_heat_at_298_K_J_per_g_K": 0.856, "mean_on_site_force_constant_N_per_m": {"Be": 256, "Si": 761, "O": 366}, "rms_displacement_along_one_axis_at_298_K_Å": {"Be": 0.068, "Si": 0.054, "O": 0.065}, "rms_displacement_along_one_axis_at_0_K_Å": {"Be": 0.057, "Si": 0.038, "O": 0.05}, "rms_displacement_by_axis_at_298_K_Å": {"Be": {"c": 0.066, "perpendicular to c": 0.07}, "Si": {"c": 0.051, "perpendicular to c": 0.055}, "O": {"c": 0.061, "perpendicular to c": 0.067}}}, "measured": ["The measured heat capacity is 13.66 J/(K·mol of atoms), at 298 K (assessed by Robie and Hemingway, U.S. Geological Survey Bulletin 2131, 1995).", "The measured standard entropy is 9.05 J/(K·mol of atoms), at 298.15 K, by low-temperature adiabatic calorimetry (Hemingway et al., American Mineralogist, 1986).", "A measured heat capacity is at constant pressure, and so tends to lie above one at constant volume. It also includes any share of the spins and of the conduction electrons.", "A measured entropy includes any share of the spins and of the conduction electrons, and what expansion adds, which a value at a fixed volume leaves out.", "Measured: Debye temperature 933 K (single crystal, from elastic constants, mean sound speed from measured single-crystal elastic constants).", "Measured: Debye temperature 939 K (calorimetric, low-temperature heat capacity).", "Measured: heat capacity 22.84 cal/(mol K) (phenacite, 298 K).", "Measured: heat capacity 95.8 J/(mol K) (phenakite, 298 K).", "Measured: heat capacity 95.2 J/(mol K) (phenacite).", "Measured: standard entropy 64.5 J/(mol K), or 9.21 J/(K·mol of atoms) (phenakite, 298.15 K).", "Measured: standard entropy 64.31 J/(mol K) (298.15 K).", "Measured: standard entropy 64.5 J/(mol K) (298 K)."], "structure": {"cell": {"a": 12.465, "c": 8.241}, "sites": [["Be", "18f", 0.0156, 0.21, 0.4156], ["Be", "18f", 0.0174, 0.2117, 0.0844], ["Si", "18f", 0.0159, 0.2115, 0.7499], ["O", "18f", 0, 0.6671, 0.5834], ["O", "18f", 0.0868, 0.2089, 0.5847], ["O", "18f", 0.0881, 0.2095, 0.2498], ["O", "18f", 0.0877, 0.2098, 0.9152]], "relaxed_in": "r²SCAN", "starting_structure": "a measured one from the Crystallography Open Database"}, "ground_state": {"method": "r²SCAN", "program": "dft", "energy_above_hull_meV_per_atom": 0, "magnetic_order": "none"}, "notes_on_the_results": {"notes": ["The zone's boundary is listed only where a wave doubles the cell. The softest mode there has 62% of its kinetic energy on O, 24% on Si and 14% on Be, and moves the atoms mostly perpendicular to c. O moves furthest."]}, "run_times": {"this_property": ["r²SCAN single point (42 atoms, 32 k-points): 16 s on 4 vCPUs (AMD EPYC).", "r²SCAN single point, 189 runs: from 9 s (42 atoms, 32 k-points) to 28 s (84 atoms, 16 k-points) on 16 vCPUs (AMD EPYC), summing to 54 min.", "r²SCAN DFPT permittivity and Born charges with their ground state (42 atoms, 3×3×3 k-mesh, further k-points of its own for the field's response): 20 s on 16 vCPUs (AMD EPYC).", "phonopy, phonon spectrum and thermal properties from given force constants (42 atoms): 11 s on 4 vCPUs (AMD EPYC).", "phonopy, phonon density of states from given force constants (42 atoms): 4 s on 4 vCPUs (AMD EPYC).", "phonopy, phonon dispersion from given force constants (42 atoms): 2 s on 4 vCPUs (AMD EPYC).", "Together these used 15 vCPU-hours."]}}